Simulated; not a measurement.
{"material": "Cu(001) on ZrN(001) (rock salt structure)", "family": "metal films on conducting carbides and nitrides", "design": {"metal": "Cu(001)", "substrate": "ZrN(001)"}, "interface": "Cu(001) on ZrN(001) (rock salt structure)", "metal_structure": "fcc", "model": "A clean film on a clean face, at 0 K. It is strained to a common cell with at least six of its atoms to a layer, and never to a smaller one or a multiple of that, even where the two lattices match, so it usually meets the face at many different sites. The work of adhesion is the work to part them, or twice the metal's surface energy if that is less. The contact angle follows from it by the Young–Dupré equation.", "method": "r²SCAN+rVV10 with PAW at 450 eV, in the DFT code. The learned potential PET-MAD searched for the face's reconstruction and the film's placing, and DFT relaxed the lowest that it found, with the ceramic's lower half held and the film's outer layers rigid. There is no dipole correction. Each material's crystal and surface energy, and an insulator's band edges, were calculated once beforehand, and aren't among this design's timed runs.", "check_against_measurements": {"summary": "The work of adhesion was compared with published wetting, mostly read at second hand (Samsonov 1980, Xiao 1996, Nicholas 1998, Frage 2002, and others). Nearly all is of liquid drops, whose works were divided by 0.78, the median ratio of the liquids' measured tensions to the calculated surface energies. Only six pairs on these crystals were scored, too few for a verdict. Changes between Ag, Cu, Co and Ni on TiN were 0.89 J/m² off, against 1.68 for predicting none. The one change of substrate was 2.7 J/m² off, against a single doubtful angle for Co on ZrN, so the least change is supported only for a change of metal. On TiN and TiC, Ag, Cu, Co and Sn came out 0.5 to 1.2 J/m² too high. Pairs that reacted in the laboratory or were disputed were left out, though some are allowed here, such as Co on TiC. The angle was not scored, and the height is unchecked. Those six are all on the rock salt structure. Two that were found later, Cu on Mo₂C and Ag on Ti₂SnC, were missed by 0.1 and 0.2 J/m². The second was calculated to wet fully, so its value is just twice silver's surface energy. The other structures are unchecked, as are films of Sb, Bi and compounds.", "properties": {"work of adhesion": {"bar": "missed, with an error in a change of 1.30 J/m² where at most 0.45 was allowed, on 4 independent changes where 8 were needed", "least_change_taken_as_resolved": "1.5 J/m²"}}}, "work_of_adhesion_J_per_m2": 2.37, "work_to_part_J_per_m2": 2.37, "work_to_part_before_sides_relax_J_per_m2": 3.12, "work_to_part_by_PET_MAD_J_per_m2": 1.59, "given_back_as_sides_relax_J_per_m2": {"film": 0.28, "ceramic": 0.47}, "contact_angle_degrees": 80, "metal_surface_energy_J_per_m2": 2.02, "ceramic_surface_energy_mean_of_both_faces_J_per_m2": 1.92, "first_layer_above_highest_ceramic_atom_angstrom": 2.34, "first_layer_to_nearest_ceramic_atom": {"Cu–Zr": {"least_angstrom": 2.62, "mean_angstrom": 2.77, "film_atoms": 13, "film_atoms_near_the_least": 13, "near_means_within_angstrom": 0.35}, "Cu–N": {"least_angstrom": 2.15, "mean_angstrom": 2.82, "film_atoms": 13, "film_atoms_near_the_least": 4, "near_means_within_angstrom": 0.35}}, "in_the_top_angstrom_of_a_cell_of_the_bare_face": "1 N and 1 Zr", "area_angstrom2": 83.8, "film_principal_strains": [0.0084, 0.0084], "angle_as_laid_between_film_shortest_in_plane_bond_and_face_shortest_repeat_degrees": 11.3, "k_mesh": [3, 3, 1], "structure_relaxed_by_PET_MAD": {"cell_angstrom": [[6.473, 6.473, 0.0], [-6.473, 6.473, 0.0], [0.0, 0.0, 25.805]], "elements": ["Zr", "Zr", "Zr", "Zr", "Zr", "Zr", "Zr", "Zr", "N", "N", "N", "N", "N", "N", "N", "N", "Zr", "Zr", "Zr", "Zr", "Zr", "Zr", "Zr", "Zr", "N", "N", "N", "N", "N", "N", "N", "N", "Zr", "Zr", "Zr", "Zr", "Zr", "Zr", "Zr", "Zr", "N", "N", "N", "N", "N", "N", "N", "N", "Zr", "Zr", "Zr", "Zr", "Zr", "Zr", "Zr", "Zr", "N", "N", "N", "N", "N", "N", "N", "N", "Cu", "Cu", "Cu", "Cu", "Cu", "Cu", "Cu", "Cu", "Cu", "Cu", "Cu", "Cu", "Cu", "Cu", "Cu", "Cu", "Cu", "Cu", "Cu", "Cu", "Cu", "Cu", "Cu", "Cu", "Cu", "Cu", "Cu", "Cu", "Cu", "Cu", "Cu", "Cu", "Cu", "Cu", "Cu", "Cu", "Cu", "Cu", "Cu", "Cu", "Cu", "Cu", "Cu", "Cu", "Cu", "Cu", "Cu", "Cu", "Cu", "Cu", "Cu", "Cu"], "positions_angstrom": [[-1.618, 4.854, 5.649], [-1.618, 8.091, 5.649], [1.618, 1.618, 5.649], [1.618, 4.854, 5.649], [1.618, 8.091, 5.649], [1.618, 11.328, 5.649], [4.855, 4.854, 5.649], [4.855, 8.091, 5.649], [-3.236, 6.472, 5.5], [-3.236, 9.709, 5.5], [0.0, 3.236, 5.5], [0.0, 6.472, 5.5], [0.0, 9.709, 5.5], [0.0, 12.946, 5.5], [3.237, 6.472, 5.5], [3.237, 9.709, 5.5], [-3.236, 3.236, 7.828], [-3.236, 6.473, 7.828], [0.0, 0.0, 7.828], [-0.0, 3.236, 7.828], [-0.0, 6.473, 7.828], [-0.0, 9.71, 7.828], [3.236, 3.236, 7.828], [3.236, 6.473, 7.828], [-1.618, 4.855, 7.828], [-1.618, 8.091, 7.828], [1.618, 1.618, 7.828], [1.618, 4.855, 7.828], [1.618, 8.091, 7.828], [-4.855, 4.855, 7.828], [4.855, 4.855, 7.828], [-1.618, 1.618, 7.828], [-1.625, 4.859, 10.104], [-1.62, 8.084, 10.106], [1.612, 1.621, 10.106], [1.621, 4.861, 10.106], [1.626, 8.086, 10.105], [-4.858, 4.847, 10.104], [4.862, 4.852, 10.106], [-1.613, 1.626, 10.105], [-3.243, 6.469, 10.22], [3.24, 3.236, 10.216], [0.0, 3.246, 10.221], [0.003, 6.473, 10.227], [0.007, 9.699, 10.222], [0.004, -0.0, 10.227], [3.25, 6.476, 10.222], [-3.233, 3.235, 10.217], [-3.234, 3.233, 12.475], [-3.276, 6.486, 12.493], [0.006, 0.001, 12.504], [0.02, 3.28, 12.493], [0.001, 6.47, 12.505], [-0.013, 9.667, 12.495], [3.241, 3.232, 12.508], [3.282, 6.453, 12.493], [-1.636, 4.866, 12.394], [-1.626, 8.08, 12.315], [-4.86, 8.1, 12.316], [1.631, 4.865, 12.318], [1.645, 8.074, 12.394], [-4.863, 4.83, 12.393], [-1.603, 11.317, 12.317], [-1.6, 1.639, 12.395], [-2.754, 7.232, 15.084], [-3.212, 9.688, 15.21], [0.798, 2.755, 15.081], [0.371, 5.228, 15.048], [-0.325, 7.671, 15.055], [-0.754, 10.141, 15.094], [-1.193, 12.568, 15.049], [2.803, 5.672, 15.086], [2.06, 8.142, 14.636], [1.703, 10.879, 14.642], [-5.225, 6.798, 15.051], [4.799, 8.481, 14.617], [-2.026, 4.768, 14.634], [-3.676, 5.612, 16.66], [-4.226, 8.163, 16.828], [-0.284, 1.234, 16.734], [-0.814, 3.681, 16.66], [-1.231, 6.14, 16.739], [-1.692, 8.67, 16.832], [-2.198, 11.207, 16.831], [1.739, 4.223, 16.828], [1.286, 6.757, 16.737], [0.858, 9.215, 16.67], [0.335, 11.666, 16.742], [3.733, 7.284, 16.657], [3.258, 9.682, 16.393], [-2.712, 7.195, 18.524], [-3.21, 9.684, 18.524], [0.773, 2.713, 18.524], [0.275, 5.203, 18.524], [-0.223, 7.692, 18.524], [-0.721, 10.182, 18.524], [-1.219, 12.672, 18.524], [2.765, 5.701, 18.524], [2.267, 8.19, 18.524], [1.769, 10.68, 18.524], [-5.202, 6.697, 18.524], [4.756, 8.688, 18.524], [-2.214, 4.705, 18.524], [-3.708, 5.701, 20.305], [-4.206, 8.19, 20.305], [-0.223, 1.219, 20.305], [-0.721, 3.709, 20.305], [-1.219, 6.199, 20.305], [-1.717, 8.688, 20.305], [-2.214, 11.178, 20.305], [1.769, 4.207, 20.305], [1.271, 6.697, 20.305], [0.773, 9.186, 20.305], [0.275, 11.676, 20.305], [3.761, 7.194, 20.305], [3.263, 9.684, 20.305]]}, "structure_relaxed_by_DFT": {"cell_angstrom": [[6.473, 6.473, 0.0], [-6.473, 6.473, 0.0], [0.0, 0.0, 25.805]], "elements": ["Zr", "Zr", "Zr", "Zr", "Zr", "Zr", "Zr", "Zr", "N", "N", "N", "N", "N", "N", "N", "N", "Zr", "Zr", "Zr", "Zr", "Zr", "Zr", "Zr", "Zr", "N", "N", "N", "N", "N", "N", "N", "N", "Zr", "Zr", "Zr", "Zr", "Zr", "Zr", "Zr", "Zr", "N", "N", "N", "N", "N", "N", "N", "N", "Zr", "Zr", "Zr", "Zr", "Zr", "Zr", "Zr", "Zr", "N", "N", "N", "N", "N", "N", "N", "N", "Cu", "Cu", "Cu", "Cu", "Cu", "Cu", "Cu", "Cu", "Cu", "Cu", "Cu", "Cu", "Cu", "Cu", "Cu", "Cu", "Cu", "Cu", "Cu", "Cu", "Cu", "Cu", "Cu", "Cu", "Cu", "Cu", "Cu", "Cu", "Cu", "Cu", "Cu", "Cu", "Cu", "Cu", "Cu", "Cu", "Cu", "Cu", "Cu", "Cu", "Cu", "Cu", "Cu", "Cu", "Cu", "Cu", "Cu", "Cu", "Cu", "Cu", "Cu", "Cu"], "positions_angstrom": [[-1.618, 4.854, 5.649], [-1.618, 8.091, 5.649], [1.618, 1.618, 5.649], [1.618, 4.854, 5.649], [1.618, 8.091, 5.649], [1.618, 11.328, 5.649], [4.855, 4.854, 5.649], [4.855, 8.091, 5.649], [-3.236, 6.472, 5.5], [-3.236, 9.709, 5.5], [0.0, 3.236, 5.5], [0.0, 6.472, 5.5], [0.0, 9.709, 5.5], [0.0, 12.946, 5.5], [3.237, 6.472, 5.5], [3.237, 9.709, 5.5], [-3.236, 3.236, 7.828], [-3.236, 6.473, 7.828], [0.0, 0.0, 7.828], [0.0, 3.236, 7.828], [0.0, 6.473, 7.828], [0.0, 9.71, 7.828], [3.236, 3.236, 7.828], [3.236, 6.473, 7.828], [-1.618, 4.855, 7.828], [-1.618, 8.091, 7.828], [1.618, 1.618, 7.828], [1.618, 4.855, 7.828], [1.618, 8.091, 7.828], [-4.855, 4.855, 7.828], [4.855, 4.855, 7.828], [-1.618, 1.618, 7.828], [-1.623, 4.86, 10.096], [-1.622, 8.087, 10.085], [1.616, 1.621, 10.085], [1.623, 4.858, 10.085], [1.625, 8.084, 10.096], [-4.86, 4.848, 10.096], [4.86, 4.849, 10.085], [-1.611, 1.622, 10.096], [-3.244, 6.47, 10.204], [3.237, 3.236, 10.202], [-0.0, 3.244, 10.203], [0.001, 6.472, 10.206], [0.002, 9.7, 10.204], [0.002, -0.001, 10.206], [3.246, 6.473, 10.203], [-3.236, 3.235, 10.204], [-3.234, 3.233, 12.458], [-3.273, 6.492, 12.483], [0.004, -0.001, 12.492], [0.023, 3.273, 12.481], [0.0, 6.472, 12.492], [-0.021, 9.67, 12.484], [3.237, 3.236, 12.513], [3.277, 6.449, 12.481], [-1.645, 4.862, 12.358], [-1.628, 8.08, 12.27], [-4.863, 8.101, 12.271], [1.63, 4.864, 12.271], [1.648, 8.078, 12.358], [-4.862, 4.823, 12.358], [-1.606, 11.315, 12.27], [-1.605, 1.644, 12.357], [-2.769, 7.233, 15.022], [-3.216, 9.694, 15.13], [0.796, 2.767, 15.015], [0.406, 5.238, 14.96], [-0.363, 7.663, 14.975], [-0.752, 10.135, 15.029], [-1.192, 12.541, 14.966], [2.809, 5.684, 15.022], [1.98, 8.121, 14.492], [1.667, 10.963, 14.493], [-5.24, 6.838, 14.968], [4.828, 8.423, 14.49], [-1.953, 4.81, 14.489], [-3.686, 5.609, 16.559], [-4.233, 8.177, 16.745], [-0.293, 1.237, 16.645], [-0.827, 3.685, 16.553], [-1.235, 6.138, 16.647], [-1.703, 8.674, 16.748], [-2.201, 11.206, 16.746], [1.74, 4.233, 16.743], [1.277, 6.764, 16.648], [0.868, 9.219, 16.564], [0.333, 11.671, 16.65], [3.726, 7.304, 16.559], [3.255, 9.695, 16.116], [-2.718, 7.2, 18.413], [-3.216, 9.69, 18.413], [0.768, 2.719, 18.413], [0.27, 5.208, 18.413], [-0.228, 7.698, 18.413], [-0.726, 10.188, 18.413], [-1.224, 12.677, 18.413], [2.759, 5.706, 18.413], [2.261, 8.196, 18.413], [1.763, 10.686, 18.413], [-5.208, 6.702, 18.413], [4.751, 8.694, 18.413], [-2.22, 4.71, 18.413], [-3.714, 5.706, 20.193], [-4.212, 8.196, 20.193], [-0.228, 1.225, 20.193], [-0.726, 3.714, 20.193], [-1.224, 6.204, 20.193], [-1.722, 8.694, 20.193], [-2.22, 11.183, 20.193], [1.763, 4.212, 20.193], [1.265, 6.702, 20.193], [0.768, 9.192, 20.193], [0.27, 11.681, 20.193], [3.755, 7.2, 20.193], [3.257, 9.69, 20.193]]}, "run_times": ["search of a film's placings with PET-MAD (116 atoms): 75 s on 16 vCPUs (AMD EPYC).", "r²SCAN+rVV10 relaxation of a slab, 5 runs (52 to 116 atoms): 42 to 576 s each on 16 vCPUs (AMD EPYC, Intel Xeon)."]}